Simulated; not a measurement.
{"formula": "BiNiNbO5", "space_group": "P-1", "property": "band gap", "method": {"name": "HSE06, without phonons or spin–orbit coupling, but for the values that name the coupling", "program": "dft", "known_error": "In our tests on 44 magnetic insulators of 3d metals, HSE06 missed the measured gap, mostly an edge of absorption, by 0.7 eV on average, and was usually too wide."}, "notes": ["Whether the gap is direct is judged in the zone of the magnetic cell, which is twice as large as the crystal's primitive cell and folds its bands.", "Excitations within a partly filled d shell can absorb light far below this gap.", "That is with the moments along c, and is only an estimate, since a magnet's band edges may be other states in the two methods.", "The remaining notes are on the crystal's structure and ground state.", "r²SCAN+U can choose the wrong magnetic order, or give one to a crystal that really has none."], "caution": "The crystal's structure or ground state is in some doubt; see the notes after the results.", "values": {"band_gap_eV": 4.35, "gap_type": "indirect", "least_direct_gap_eV": 4.46, "band_gap_with_spin_orbit_eV": 4.13, "sizes_of_the_largest_moments_within_atomic_spheres_μB": {"Ni": 1.72}}, "structure": {"cell": {"a": 5.277, "b": 6.916, "c": 7.211, "alpha": 111.46, "beta": 106.23, "gamma": 94.67}, "sites": [["Bi", "2i", 0.0965, 0.2581, 0.037], ["Ni", "2i", 0.3354, 0.871, 0.757], ["Nb", "2i", 0.3315, 0.3045, 0.6012], ["O", "2i", 0.0643, 0.2767, 0.3554], ["O", "2i", 0.2282, 0.1462, 0.7408], ["O", "2i", 0.2683, 0.9964, 0.0515], ["O", "2i", 0.3739, 0.7666, 0.4628], ["O", "2i", 0.4416, 0.5929, 0.7896]], "relaxed_in": "r²SCAN+U (U = 2.4 eV on Ni)", "starting_structure": "a calculated one from the Open Quantum Materials Database"}, "ground_state": {"method": "r²SCAN+U", "program": "dft", "energy_above_hull_meV_per_atom": 75, "band_gap_eV": 3.6, "band_gap_with_spin_orbit_eV": 3.38, "magnetic_order": "antiferromagnetic"}, "notes_on_the_results": {"notes": ["The gap with spin–orbit coupling is HSE06's, less the 0.22 eV that the coupling takes from the gap in r²SCAN+U on this structure.", "The remaining notes are on the crystal's structure and ground state.", "The ground state's band edges weren't searched for again with spin–orbit coupling, so its gap with that may be too wide."]}, "run_times": {"this_property": ["HSE06 single point with band energies (32 atoms, 18 k-points, bands at 8 k-points, spin-polarised): 1.8 min on 16 vCPUs (AMD EPYC)."]}}